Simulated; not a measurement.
{"formula": "BaCaAlF7", "space_group": "P2/c", "property": "elastic stiffness", "method": {"name": "r²SCAN, from the stresses under strains of about 1% with the atoms relaxed, at 0 K", "program": "dft", "known_error": "In our tests of r²SCAN on semiconductors and insulators without moments, the bulk modulus was typically 6% from the measured one (167 crystals), and the shear modulus 4%, mostly too high (57)."}, "notes": ["The constants are the independent ones, in Voigt's notation, with x along a and y in the plane of a and b.", "The first three moduli are a polycrystal's, as Hill's means of Reuss's and Voigt's bounds, and they give the sound speeds and the Debye temperature. The hydrostatic bulk modulus is a single crystal's, in the limit of zero pressure. The minimum conductivity is Cahill's estimate of what vibrations alone would carry in the same solid fully disordered, at high temperature, and isn't the crystal's.", "An elastically stable crystal can still have unstable vibrations.", "The remaining notes are on the crystal's structure and ground state.", "The gap of a halide in r²SCAN is typically 25 to 35% too narrow, by our tests."], "structure": {"cell": {"a": 5.349, "b": 5.366, "c": 19.323, "beta": 103.73}, "sites": [["Ba", "4g", 0.1822, 0.2389, 0.4325], ["Ca", "2e", 0, 0.6784, 0.25], ["Ca", "2f", 0.5, 0.2051, 0.25], ["Al", "4g", 0.3183, 0.226, 0.6195], ["F", "4g", 0.0041, 0.282, 0.5606], ["F", "4g", 0.1581, 0.0304, 0.6756], ["F", "4g", 0.224, 0.3612, 0.3079], ["F", "4g", 0.2619, 0.4848, 0.674], ["F", "4g", 0.3398, 0.0464, 0.0658], ["F", "4g", 0.3838, 0.8604, 0.3188], ["F", "4g", 0.4639, 0.4076, 0.5641]], "relaxed_in": "r²SCAN", "starting_structure": "a measured one from the Crystallography Open Database"}, "values": {"bulk_modulus_GPa": 68.9, "shear_modulus_GPa": 30.4, "young_modulus_GPa": 79.5, "poisson_ratio": 0.31, "elastically_stable": true, "elastic_constants_GPa": {"C11": 105, "C12": 51.3, "C13": 43.8, "C22": 101, "C23": 41.7, "C33": 144, "C44": 24.1, "C55": 24.0, "C66": 41.0, "C15": -5.7, "C25": 6.0, "C35": -4.3, "C46": 2.9}, "density_g_per_cm3": 4.16, "hydrostatic_bulk_modulus_GPa": 68.4, "bulk_modulus_bounds_GPa": [68.4, 69.4], "shear_modulus_bounds_GPa": [28.7, 32.1], "universal_anisotropy_index": 0.6, "bulk_over_shear_modulus": 2.27, "young_moduli_along_x_y_z_GPa": [73.0, 69.2, 120], "linear_compressibilities_along_x_y_z_per_TPa": [5.18, 5.71, 3.71], "longitudinal_sound_speed_km_per_s": 5.13, "transverse_sound_speed_km_per_s": 2.7, "mean_sound_speed_km_per_s": 3.02, "debye_temperature_K": 378, "minimum_lattice_thermal_conductivity_W_per_m_K": 1.0}, "ground_state": {"method": "r²SCAN", "program": "dft", "energy_above_hull_meV_per_atom": 0, "magnetic_order": "none"}, "run_times": {"this_property": ["r²SCAN relaxation in a fixed cell for the elastic constants, 9 runs (40 atoms, 40 k-points): from 21 s (3 steps) to 62 s (6 steps) on 16 vCPUs (AMD EPYC), summing to 6.3 min."]}}